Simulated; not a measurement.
{"formula": "FeP4O11", "space_group": "P-1", "property": "a calculation that gave no result", "of": {"calculation": "magnetocrystalline anisotropy", "settings": {"functional": "r2SCAN", "self-consistent": false}}, "method": {"name": "magnetocrystalline anisotropy, for the crystal as relaxed in r²SCAN+U (U = 2.5 eV on Fe)", "program": "dft"}, "notes": ["The remaining notes are on the crystal's structure and ground state.", "In our tests on oxides, the gap in r²SCAN with a U missed measured ones by 0.5 eV on average, and was about as often too wide as too narrow.", "r²SCAN+U can choose the wrong magnetic order, or give one to a crystal that really has none."], "caution": "The crystal's structure or ground state is in some doubt; see the notes after the results.", "structure": {"cell": {"a": 9.208, "b": 9.269, "c": 10.697, "alpha": 108.88, "beta": 107.73, "gamma": 91.01}, "sites": [["Fe", "2i", 0.2272, 0.2689, 0.0017], ["Fe", "2i", 0.2561, 0.7814, 0.5197], ["P", "2i", 0.09, 0.4466, 0.2527], ["P", "2i", 0.098, 0.2272, 0.4099], ["P", "2i", 0.0976, 0.904, 0.2595], ["P", "2i", 0.2369, 0.5759, 0.8855], ["P", "2i", 0.2641, 0.9126, 0.0569], ["P", "2i", 0.4148, 0.1122, 0.7866], ["P", "2i", 0.4313, 0.25, 0.5727], ["P", "2i", 0.4404, 0.5874, 0.7238], ["O", "2i", 0.0304, 0.7621, 0.5367], ["O", "2i", 0.0543, 0.1888, 0.8026], ["O", "2i", 0.0807, 0.3336, 0.1146], ["O", "2i", 0.0853, 0.0851, 0.2765], ["O", "2i", 0.0873, 0.5315, 0.7535], ["O", "2i", 0.1396, 0.3661, 0.3707], ["O", "2i", 0.1818, 0.8566, 0.1426], ["O", "2i", 0.1864, 0.5963, 0.3162], ["O", "2i", 0.1985, 0.0301, 0.0016], ["O", "2i", 0.2078, 0.9095, 0.3948], ["O", "2i", 0.2376, 0.512, 0.9936], ["O", "2i", 0.2497, 0.2282, 0.5309], ["O", "2i", 0.2642, 0.7587, 0.9358], ["O", "2i", 0.2933, 0.9855, 0.6917], ["O", "2i", 0.3149, 0.64, 0.6314], ["O", "2i", 0.3669, 0.5258, 0.8207], ["O", "2i", 0.3907, 0.2357, 0.9045], ["O", "2i", 0.412, 0.3155, 0.1913], ["O", "2i", 0.4358, 0.9638, 0.1511], ["O", "2i", 0.4789, 0.4272, 0.6311], ["O", "2i", 0.4846, 0.1964, 0.7014], ["O", "2i", 0.4941, 0.1761, 0.461]], "relaxed_in": "r²SCAN+U (U = 2.5 eV on Fe)", "starting_structure": "a measured one from the Crystallography Open Database"}, "ground_state": {"method": "r²SCAN+U", "program": "dft", "energy_above_hull_meV_per_atom": 0, "magnetic_order": "ferrimagnetic", "kind_of_order_is_decided_in_this_method": false}, "notes_on_the_results": {"notes": ["The anisotropy is not settled, since the spins' response to spin–orbit coupling comes out unstable. An unstable response may be the method's fault, or the calculated collinear order may be no minimum.", "The remaining notes are on the crystal's structure and ground state.", "The magnetic order is undecided, since the lowest states are too close to rank with confidence. Its opposed Fe moments are equal, as in an antiferromagnet, and it counts as ferrimagnetic only because no symmetry relates their sites."]}, "run_times": {"this_calculation": ["r²SCAN single point with force-theorem magnetic anisotropy, stopped by an error, 2 runs (64 atoms, 18 k-points, spin-polarised): 4.8 to 5.4 min each on 16 vCPUs (AMD EPYC).", "r²SCAN single point with force-theorem magnetic anisotropy, stopped by an error (64 atoms, 18 k-points, spin-polarised): 12 min on 32 vCPUs (AMD EPYC).", "Together these used 9.0 vCPU-hours."]}}